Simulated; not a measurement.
{"formula": "W2Fe3Co", "space_group": "P6_3/mmc", "property": "magnetocrystalline anisotropy and orbital moments", "method": {"name": "r²SCAN with spin–orbit coupling, in the projected form, by second variation, summed by tetrahedra, without the spins' canting", "program": "dft", "known_error": "On 20 ferromagnetic metals in our tests, given their measured structures and orders, it had the measured easy direction for 16 and the anisotropy constant within a factor of two for 10, but another order can reverse its sign. r²SCAN has no unique form for spins that can tilt. On 60 random magnets with small cells, in the DFT code but with smearing, older PAW data and coarser k-meshes, the spin–orbit part in its multicollinear form, which we trust less, differed from the projected form's by a median of 21%, and had the other sign for 6."}, "notes": ["With so heavy an element, second variation can be a third off a self-consistent result.", "The anisotropy is for 0 K, and includes the dipolar energy. We haven't tested the orbital moments against measurements.", "The remaining notes are on the crystal's structure and ground state.", "r²SCAN puts the magnetic metals Cr, Fe and Co too low in energy beside many of their compounds, so one that has been made can seem unstable, most of all where that element is among its competing phases.", "r²SCAN can give a metal moments that are too large, or that the real one lacks, and can choose the wrong order."], "structure": {"cell": {"a": 4.768, "c": 7.741}, "sites": [["W", "4f", "1/3", "2/3", 0.0585], ["Fe", "6h", 0.8305, 0.661, 0.25], ["Co", "2a", 0, 0, 0]], "relaxed_in": "r²SCAN", "starting_structure": "a calculated one from the Alexandria database"}, "values": {"anisotropy_constant_MJ_per_m3": -7.64, "anisotropy_energy_meV_per_magnetic_atom": -0.91, "easy_plane_at_right_angles_to": "c", "direction_is_clear_of_the_k_point_error": true, "field_that_turns_it_out_of_the_plane_T": 13, "spin_magnetisation_T": 1.44, "orbital_moments_μB": {"spins along c": {"W": -0.024, "Fe": 0.08, "Co": 0.175}, "spins along a": {"W": -0.012, "Fe": 0.114, "Co": 0.131}}}, "ground_state": {"method": "r²SCAN", "program": "dft", "energy_above_hull_meV_per_atom": 197, "magnetic_order": "ferromagnetic"}, "notes_on_the_results": {"notes": ["Spin–orbit coupling is added to the collinear state by second variation. In r²SCAN the spin moments within atomic spheres are W 0.08, Fe 2.60, Co 1.81 μB. The magnetic atoms are taken to be those of Fe and Co.", "The spins lie in the plane at right angles to c. Along c they cost 0.91 meV per magnetic atom more, so K = −7.64 MJ/m³, to within about 0.48 from the k-points and how they are summed.", "In meV per magnetic atom, the energy along a less that along c is made of −0.78 from spin–orbit coupling in second variation with smearing, −0.12 from removing the smearing and −0.02 from the dipolar fields between the atoms (without a sample's shape). Half the change in each element's spin–orbit energy is W −0.71, Fe +0.00, Co −0.10. That splits what two elements cause together equally between them, and would add up to the first part if second order were exact.", "Orbital moments are means over a site's atoms, projected on orthogonalised (Löwdin) atomic orbitals, in second variation, and positive where parallel to the atom's spin.", "As a magnet it has no easy axis, and so no magnetic hardness.", "The dipolar part is summed over the spin density of the run without spin–orbit coupling. It leaves out each atom's field on itself, taking an atom to be all the points that lie nearest to it.", "In its projected form, r²SCAN sees the spin density only along the direction that is being tested, so a tilt of the spins away from that direction has no exchange field. Symmetry lets the spins cant when they lie along some of these directions. The projected form leaves out the energy of that canting, which can exceed the whole anisotropy, and reverse its sign.", "The finest k-mesh has 8,640 points. The directions' energies are summed on it by tetrahedra, which have no smearing but converge more slowly with the k-mesh. The density, the spin and orbital moments and the elements' shares have a Gaussian smearing of 0.1 eV. The PAW data and the cutoff, of 561 eV, are the defaults of the DFT code."]}, "run_times": {"this_property": ["r²SCAN single point (12 atoms, 320 k-points, spin-polarised): 50 s on 4 vCPUs (Intel Xeon).", "NumPy and SciPy, dipolar sum over the spin density: 14 s on 4 vCPUs (Intel Xeon).", "r²SCAN single point with force-theorem magnetic anisotropy, continued from the converged state, 2 runs (12 atoms, 320 k-points, spin-polarised): 9.2 min (2,560-point k-mesh for the non-self-consistent bands) and 19 min (8,640-point k-mesh for the non-self-consistent bands) on 4 vCPUs (Intel Xeon).", "Together these used 1.9 vCPU-hours."]}}